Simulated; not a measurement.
{"formula": "V4O7F5", "space_group": "P1", "property": "effective masses", "method": {"name": "r²SCAN+U without spin–orbit coupling or phonons, as the bare bands' conductivity masses, averaged over each edge's carriers at 300 K", "program": "The DFT code and BoltzTraP2 26.3.1"}, "notes": ["A carrier's mass is the harmonic mean over directions.", "The distance to the next band is the least at one k-point, among the states within 0.1 eV of the edge.", "The moments are held in their order, which a real crystal may have lost at 300 K. Another order, even of nearly the same energy, can halve or double a heavy mass.", "Values are capped at 50 mₑ. A heavier mass is only rough, and the interpolation's noise can make it far too light.", "These masses can depend strongly on the U, and with the same U two codes differed by a quarter in one of our tests. Real carriers in such a crystal may hop as small polarons, which are left out.", "The remaining notes are on the crystal's structure and ground state.", "r²SCAN+U can choose the wrong magnetic order, or give one to a crystal that really has none.", "A U can give moments to a compound with one d electron that really has none, as it does the metal SrVO₃, and VO₂, whose ions really pair."], "caution": "Some of these results are doubtful; see the notes after them.", "values": {"electron_mass_mₑ": 1.9, "electron_masses_by_direction_mₑ": {"along [1−10]": 0.93, "at 3° from [110]": 2.1, "normal to the ab plane": "over 50"}, "electron_density_of_states_mass_mₑ": 5.0, "effective_density_of_conduction_states_at_300_K_per_cm3": 2.8e+20, "distance_to_the_next_conduction_band_of_its_spin_eV": 0.0, "hole_mass_mₑ": 7.1, "hole_masses_by_direction_mₑ": {"along [1−10]": 2.4, "at 8° from [110]": "over 50", "at 8° from the normal to the ab plane": "over 50"}, "hole_density_of_states_mass_mₑ": 12, "effective_density_of_valence_states_at_300_K_per_cm3": 1.1e+21, "distance_to_the_next_valence_band_of_its_spin_eV": 1.02}, "structure": {"cell": {"a": 5.066, "b": 5.217, "c": 7.421, "alpha": 88.02, "beta": 89.57, "gamma": 88.63}, "sites": [["V", "1a", 0, 0, 0], ["V", "1a", 0.06, 0.9926, 0.4949], ["V", "1a", 0.4739, 0.5205, 0.9287], ["V", "1a", 0.5554, 0.4859, 0.4284], ["O", "1a", 0.108, 0.0105, 0.7086], ["O", "1a", 0.2279, 0.7099, 0.0043], ["O", "1a", 0.2966, 0.7966, 0.4259], ["O", "1a", 0.4189, 0.5094, 0.717], ["O", "1a", 0.6155, 0.5078, 0.2156], ["O", "1a", 0.7329, 0.2344, 0.4998], ["O", "1a", 0.9286, 0.0111, 0.2105], ["F", "1a", 0.2284, 0.3045, 0.4149], ["F", "1a", 0.3212, 0.2081, 0.0077], ["F", "1a", 0.7167, 0.7982, 0.911], ["F", "1a", 0.797, 0.7319, 0.5123], ["F", "1a", 0.8055, 0.3057, 0.917]], "relaxed_in": "r²SCAN+U (U = 1 eV on V)", "starting_structure": "a calculated one from the Materials Project"}, "ground_state": {"method": "r²SCAN+U", "program": "dft", "energy_above_hull_meV_per_atom": 41, "magnetic_order": "antiferromagnetic"}, "notes_on_the_results": {"notes": ["Electrons: 0.93 mₑ along [1−10], 2.08 at 3° from [110] and 100 normal to the ab plane, with a harmonic mean of 1.91. Their density-of-states mass, with all bands and valleys, is 5.02 mₑ. At the edge's own wavevector, the next band of its spin lies 0.11 eV higher. Among the states within 0.1 eV of the edge, that vertical distance falls to zero.", "Holes: 2.40 mₑ along [1−10], 440 at 8° from [110] and 590 at 8° from the normal to the ab plane, with a harmonic mean of 7.14. Their density-of-states mass, with all bands and valleys, is 12.2 mₑ. At the edge's own wavevector, the next band of its spin lies 1.14 eV lower. Among the states within 0.1 eV of the edge, that vertical distance falls to about 1.02 eV.", "The gap of these bands, 1.20 eV, is well under HSE06's, 2.58, but HSE06 can overstate the gaps of such compounds, so either may be the nearer.", "The magnetic cell is twice as large as the crystal's primitive cell. That folds the bands, so the next band can be the same one, brought from another wavevector.", "The remaining notes are on the crystal's structure and ground state.", "Another structure of this formula, one from the Materials Project in space group P1 too but with its atoms arranged differently, lies 30 meV per atom below the crystal."], "on_the_method": {"known_error": "We have no test on magnets or on bands as narrow as its holes', whose masses depend strongly on the functional and the U, and whose real carriers often hop as small polarons."}}, "run_times": {"this_property": ["r²SCAN+U single point with band energies, 6 runs (32 atoms, 96 k-points, spin-polarised): from 45 s (bands at 1 k-point) to 5.9 min (bands at 320 k-points) on 16 vCPUs (Intel Xeon), summing to 22 min.", "BoltzTraP2, band interpolation and Boltzmann transport (32 atoms, 10 bands, 579 irreducible k-points): 7 s on 4 vCPUs (Intel Xeon).", "Together these used 5.9 vCPU-hours."]}}